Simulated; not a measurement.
{"formula": "CuTaF6", "space_group": "I4/m", "property": "large polarons", "method": {"name": "r²SCAN, by Fröhlich's model and Feynman's solution of it, from the band masses, the Born charges and the vibrations at Γ", "program": "dft", "known_error": "In our tests on six simple semiconductors and halides, the electrons' coupling lay within 20% of the value that follows from measurements in five (listed by Devreese, arXiv:cond-mat/0004497) and was half of it in CuCl (whose measured phonon we took from memory), and holes, edges of d or f bands and compounds of Pb, Bi or Po weren't tested."}, "notes": ["Spin–orbit coupling is left out. Where an edge is made of the levels of Ta, other than s levels, it can change that carrier's mass severalfold, and the other values change with the mass.", "Masses are in electron masses, at the polar phonons' energy from each band edge, and α is the Fröhlich coupling. The model leaves out short-range forces, which can trap a carrier whatever its α.", "Here k is in the reciprocal vectors of the cell that is given.", "The remaining notes are on the crystal's structure and ground state.", "r²SCAN puts Cu's and Ag's filled d levels too high, so such a compound's gap is typically 1 to 2 eV too narrow, and can close.", "With spin–orbit coupling a gap in r²SCAN is usually too narrow, so it needn't be nearer the real one than the gap without."], "caution": "Some of these results are doubtful; see the notes after them.", "structure": {"cell": {"a": 5.615, "c": 8.192}, "sites": [["Cu", "2a", 0, 0, 0], ["Ta", "2b", 0, 0, 0.5], ["F", "4e", 0, 0, 0.2666], ["F", "8h", 0.2072, 0.3252, 0]], "relaxed_in": "r²SCAN", "starting_structure": "a calculated one, made by putting other elements into a structure from the Materials Project or the Crystallography Open Database and relaxing it with the learned potential PET-OMat"}, "values": {"electron_frohlich_coupling": null, "electron_polaron_binding_meV": null, "electron_polaron_mass_m_e": null, "hole_frohlich_coupling": null, "hole_polaron_binding_meV": null, "hole_polaron_mass_m_e": null, "mean_longitudinal_polar_phonon_meV": null}, "ground_state": {"method": "r²SCAN", "program": "dft", "energy_above_hull_meV_per_atom": 67, "magnetic_order": "none"}, "notes_on_the_results": {"notes": ["A vibration at Γ is imaginary, at 42i cm⁻¹, so the crystal would distort. That vibration's kinetic energy is 100% F.", "ε∞ is 3.32. What follows is for the undistorted crystal, and leaves out any vibration that stays imaginary with the long wave's own field. By the others, 1/ε∞ − 1/ε₀, as a mean over directions, is 0.171. The longitudinal polar modes that screen most lie between 14 and 78 meV. One mean stands for them only roughly. Of all this, only ε∞ counts as a value.", "Electrons, at the zone-boundary point k = (0.5, 0, 0.5): the conductivity mass is 6.8, and α uses ⟨√m⟩² = 9.9, over 2 bands. Summed over the polar modes, α is 11.71, and with a mean phonon of 33 meV the length √(ħ/2mω) is 3.4 Å. The polaron is bound by 575 meV, and its mass is 5100. With the band's anisotropy, the coupling is taken to add to the polaron's mass as α = 14.81 would in a round band. The bands' mixing, which is left out, would make the polaron heavier. By direction and band, the masses run from about 3.4 to 22 or more, so one mass stands for them only roughly. The polaron's binding and mass are unsure, since so strongly coupled a carrier may well trap itself and hop, which a large polaron's model doesn't describe. None of these numbers for the electrons counts as a value, since the crystal would distort, and since in r²SCAN another valley at the zone-boundary point k = (0.5, 0, 0.5), or a flat stretch of the band, lies within 0.05 eV of their edge, and the model leaves that out.", "Holes, at the zone-boundary point k = (0.5, 0, 0.5): the conductivity mass is 3.6, and α uses ⟨√m⟩² = 6.2, over 2 bands. Summed over the polar modes, α is 9.30, and with a mean phonon of 33 meV the length √(ħ/2mω) is 4.3 Å. The polaron is bound by 398 meV, and its mass is 770. With the band's anisotropy, the coupling is taken to add to the polaron's mass as α = 11.34 would in a round band. The bands' mixing, which is left out, would make the polaron heavier. By direction and band, the masses run from about 1.8 to 49 or more, so one mass stands for them only roughly. The polaron's binding and mass are unsure, since so strongly coupled a carrier may well trap itself and hop, which a large polaron's model doesn't describe. None of these numbers for the holes counts as a value, since the crystal would distort.", "With so narrow a calculated gap, ε∞ and a light band's mass can be far off, and the polarons' values with them.", "The remaining notes are on the crystal's structure and ground state.", "The crystal's relaxation began in space group C2/m with 8 atoms in the primitive cell, and ended within 0.03 Å of the higher symmetry of space group I4/m."]}, "run_times": {"this_property": ["r²SCAN DFPT Γ-point phonons, permittivity and Born charges with their ground state (8 atoms, 192 k-points, further k-points of its own for the field's response): 56 s on 16 vCPUs (Intel Xeon).", "r²SCAN single point with band energies, 8 runs (8 atoms, 4×4×4 k-mesh): from 6 s (bands at 10 k-points) to 11 s (bands at 189 k-points) on 4 vCPUs (Intel Xeon), summing to 71 s.", "Together these used 20 vCPU-minutes."]}}